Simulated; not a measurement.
{"formula": "RhPd14Sn", "space_group": "Amm2", "property": "orbital make-up of the electronic states", "method": {"name": "r²SCAN, with Löwdin's projections of the states", "program": "our DFT code", "known_error": "In our tests on 61 crystals, our DFT code and VASP agreed within 0.05 eV on a centre and 1 point on a share nine times in ten, but another choice of orbitals often changes a share by 10 to 60% of itself, and typically moves a centre by 0.1 eV, or by 0.3 for an early metal's d and 0.7 for a metal's p."}, "notes": ["Our DFT code projects the states on free atoms' orbitals, made orthogonal by Löwdin's method, and our own script averages over energy, so counts and shares are approximate.", "A shell's centre is the mean energy of the middle 80% of its filled states, over all its element's atoms, and its marks are the means around their 10% and 90% points. Its count includes its share of the bonds, so a formally empty shell has one too.", "Energies are from the Fermi level, and states are counted down to −12 eV, or −17 for Sn 5s and Sn 5p. A shell may have gaps between its marks, so its centre is a mean and needn't be a level. Weight in a distant band can pull a mark far out, and the centre too.", "Densities of states are of both spins, and are converged to about 5%, except beside narrow peaks and in dips. Those at the Fermi level are averaged over about 0.1 eV, so beside a steep edge they take in its tail.", "The rest of the states lies in shells that aren't named, such as most elements' outer s, or in no orbital, as between the atoms. Most metals' empty p shells aren't projected on, so their neighbours' counts and shares take in part of that weight.", "These states are calculated without spin–orbit coupling, which would split Sn 5p.", "The remaining notes are on the crystal's structure and ground state.", "The magnetic orders were compared without spin–orbit coupling, which is strong on Rh, and can change which is lowest.", "r²SCAN can give a metal moments that are too large, or that the real one lacks, and can choose the wrong order."], "values": {"filled_shells": {"Rh 4d": {"electrons_per_atom": 8.3, "centre_eV": -2.38, "lower_mark_eV": -4.7, "upper_mark_eV": -0.4}, "Pd 4d": {"electrons_per_atom": 9.3, "centre_eV": -2.57, "lower_mark_eV": -4.6, "upper_mark_eV": -0.5}, "Sn 5s": {"electrons_per_atom": 1.3, "centre_eV": -8.32, "lower_mark_eV": -9.4, "upper_mark_eV": -2.0}, "Sn 5p": {"electrons_per_atom": 2.5, "centre_eV": -4.34, "lower_mark_eV": -5.8, "upper_mark_eV": -1.5}}, "states_at_the_fermi_level_per_eV_per_atom": 1.19, "mean_states_per_eV_per_atom_in_ranges_from_the_fermi_level": {"−1.5 to 0 eV": 1.69, "−0.3 to 0 eV": 1.58, "0 to 0.3 eV": 0.92, "0 to 1.5 eV": 0.45}, "shares_at_the_fermi_level_percent": {"Pd 4d": 85, "Rh 4d": 8, "Sn 5p": 1, "Sn 5s": 1, "the rest": 5}, "states_at_the_fermi_level_per_eV_per_atom_of_its_element": {"Rh 4d": 1.47, "Pd 4d": 1.16, "Sn 5s": 0.12, "Sn 5p": 0.25}}, "structure": {"cell": {"a": 9.091, "b": 5.551, "c": 9.617}, "sites": [["Rh", "2a", 0, 0, 0], ["Pd", "2b", 0.5, 0, 0.1663], ["Pd", "2b", 0.5, 0, 0.6669], ["Pd", "4c", 0.2495, 0, 0.8351], ["Pd", "4c", 0.2514, 0, 0.3341], ["Pd", "4d", 0, 0.2493, 0.7522], ["Pd", "4e", 0.5, 0.2498, 0.9166], ["Pd", "8f", 0.2484, 0.2489, 0.0837], ["Sn", "2a", 0, 0, 0.5005]], "relaxed_in": "r²SCAN", "starting_structure": "a calculated one from the Alexandria database"}, "ground_state": {"method": "r²SCAN", "program": "our DFT code", "energy_above_hull_meV_per_atom": 43, "magnetic_order": "ferromagnetic"}, "notes_on_the_results": {"notes": ["Within 1.5 eV of the Fermi level the density of states, per eV and atom and averaged over about 0.1 eV, is highest (2.02) at −0.35 eV. Within 1.5 eV of the Fermi level it is lowest (0.25) at the upper end of that range."]}, "run_times": {"this_property": ["Our DFT code, r²SCAN single point with density of states (16 atoms, 256 k-points, 1,568-point k-mesh for the density of states, spin-polarised): 5.7 min on 16 vCPUs (Intel Xeon)."]}}